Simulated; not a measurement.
{"material": "amorphous SiO₂/largely crystalline HfO₂ with an oxide layer of Ce", "family": "dipole layers between amorphous silica and largely crystalline hafnia", "design": {"dopant": "Ce", "codopant": null, "share": 50}, "added_cations_1e14_per_cm2": {"Ce": 7.26}, "method": "Learned potentials made this structure. NEP89 quenched the two films, and PET-MAD relaxed them, and then, with every mass set to 25 u, melted the middle of the stack at 5000 K, held it at 3200 K for 4.5 ps, cooled it to 1400 K in 9 ps and then to 100 K, and relaxed it. r²SCAN at 500 eV (PAW, Γ point, dipole correction) then relaxed it for up to 12 steps, towards 0.12 eV/Å. Atoms tagged 0 stayed where the potentials put them, and those tagged 2 moved as one body. The undoped stacks' and crystalline oxides' values were calculated beforehand in the DFT code, with the same PAW files. A threshold shift is the vacuum step of a blank, which is the same stack with a layer of HfO₂, less this stack's.", "check_against_measurements": "This method missed its check: for six elements, differences between mean shifts were 0.32 V off, where 0.25 was allowed and predicting no change gives 0.44. That supports a large change's direction, and not its size. The other quantities are unchecked. No measured shift was compared for Ce.", "limits": "There is no silicon channel, gate metal or fixed charge, and the layer was put at the interface by hand. The potentials have no explicit long-range electrostatics. PET-MAD's energies favour large dipoles more than r²SCAN's do, so it probably exaggerates differences between layers. The slab's free faces can set its gap. The melt's height is fixed by an assumed volume for each oxide, which the added thickness mostly repeats.", "note": "This is one small glass. Its step scatters from glass to glass by 0.6 to 1.2 V, depending on the layer, so only the mean of many is a prediction. A state's shares are as the DFT code divides it among the atoms, and another division would give other shares.", "zero_of_the_shifts": "The blank only adds HfO₂ to HfO₂, which should shift nothing, yet its vacuum step lies 0.26 ± 0.05 V from that of the stack with no layer, for an unknown cause. So the zero of these shifts is unsure by about that much, and those from the blank were mostly more negative than the measured ones.", "threshold_shift_of_all_cells_V": {"mean": -0.481, "standard_error": 0.057, "cells": 124, "mean_from_the_stack_with_no_layer": -0.22}, "r2SCAN": {"vacuum_step_hafnia_less_silica_eV": -0.13, "slab_gap_eV": 1.144, "highest_filled_state_shares": {"O": 0.95, "Si": 0.0, "Hf": 0.04, "Ce": 0.0}, "lowest_empty_state_shares": {"O": 0.04, "Si": 0.0, "Hf": 0.0, "Ce": 0.96}, "threshold_shift_V": -1.42, "largest_force_left_eV_per_angstrom": 0.359, "dopants": {"Ce": {"effective_coordination_number": 4.35, "oxygen_bond_angstrom": 2.193, "share_of_its_oxygens_on_Si": 0.46, "share_of_its_oxygens_on_Hf": 0.6}}, "Si_O_Si_bridges": 36, "oxygens_on_one_Si": 24, "O_O_bonds": 0}, "structure_from_the_learned_potentials": {"cell_angstrom": [10.5, 10.5, 30.0], "elements": "O O Si O O O O O O O Si O O O Si Si O O Si Si O O Si Si O O Si O Si Si O Si Si Si Si Si O Si Si O Si O Si O O O O O Si O O O O O O Si O O O O O O O Si O O Si O O O O O Hf O O Hf O O O O O Hf Hf Hf O Hf O O O O Hf O O O Hf O O Hf Hf O O O O O O O Hf O O O Hf Hf Hf O O O O O O O O Hf O O O Hf Hf Hf O Hf O Hf O O Hf O O O O Hf Hf Hf O O Ce O Ce O O O O O O Ce O O O Ce O O O O Ce Ce Ce O Ce O", "tags": "010111010010110100001001011111000111000000000101000011110111110111111000211212212211112222212211112211211212211121122121221121121222211211221221111111111111111111111111", "positions_angstrom": [[8.918, 8.432, 8.559], [8.823, 1.63, 18.164], [9.775, 1.052, 7.325], [8.105, 10.212, 10.202], [1.486, 0.346, 11.899], [5.834, 0.019, 11.153], [4.837, 8.443, 8.157], [8.859, 8.508, 17.228], [6.283, 1.078, 8.772], [0.777, 1.049, 6.738], [8.009, 6.291, 12.661], [5.702, 6.305, 5.728], [3.789, 1.44, 11.665], [4.871, 6.736, 10.179], [7.134, 6.383, 6.6], [8.511, 1.565, 16.528], [3.78, 4.45, 5.473], [2.109, 9.531, 5.613], [1.842, 8.138, 6.454], [5.511, 2.351, 8.127], [7.262, 6.467, 19.314], [2.535, 3.349, 7.427], [4.111, 5.93, 6.124], [9.457, 4.745, 10.339], [6.579, 3.515, 7.904], [3.287, 7.484, 16.051], [2.632, 0.72, 10.802], [1.716, 6.189, 11.751], [4.135, 7.66, 17.425], [9.422, 9.749, 9.439], [4.159, 5.885, 7.748], [8.142, 3.76, 7.626], [2.794, 3.078, 8.996], [3.819, 3.427, 15.209], [1.264, 5.124, 10.666], [8.918, 8.77, 13.94], [8.94, 2.442, 7.026], [2.239, 0.499, 6.311], [9.228, 8.556, 6.968], [8.087, 7.658, 6.199], [5.133, 6.892, 8.591], [8.111, 5.044, 6.601], [3.501, 2.99, 6.162], [4.367, 2.756, 9.196], [4.866, 2.257, 6.652], [0.181, 3.827, 11.011], [2.849, 6.98, 5.805], [5.563, 4.764, 11.829], [3.508, 9.333, 8.486], [3.264, 0.193, 7.592], [6.653, 6.576, 8.143], [2.259, 8.384, 8.023], [7.509, 5.383, 13.893], [0.085, 9.281, 10.394], [3.702, 1.854, 15.684], [4.972, 0.587, 12.406], [0.204, 7.961, 6.511], [2.422, 4.444, 9.784], [7.622, 2.05, 11.09], [4.529, 6.982, 12.946], [6.853, 7.089, 11.869], [8.066, 2.964, 15.845], [8.663, 4.085, 9.137], [6.917, 0.813, 10.286], [3.207, 9.864, 10.011], [0.013, 5.889, 9.835], [5.376, 6.38, 11.712], [2.046, 1.814, 9.717], [3.083, 4.212, 19.261], [9.102, 10.183, 6.716], [2.8, 1.732, 5.38], [9.939, 0.973, 8.945], [10.371, 8.021, 24.193], [10.263, 8.764, 14.834], [8.702, 5.321, 21.049], [6.871, 2.773, 24.196], [4.649, 7.806, 20.563], [1.624, 4.066, 24.568], [3.371, 1.298, 22.806], [1.893, 7.917, 20.398], [10.369, 9.272, 22.61], [3.371, 2.772, 24.194], [6.953, 9.088, 16.643], [0.258, 9.082, 20.511], [1.866, 10.483, 16.392], [10.302, 4.054, 20.52], [8.621, 1.627, 24.62], [3.371, 6.549, 22.808], [6.872, 6.548, 22.808], [8.62, 9.316, 24.568], [8.621, 5.436, 23.095], [8.511, 2.944, 20.356], [10.372, 6.55, 22.804], [1.62, 1.625, 24.618], [4.049, 8.316, 14.336], [0.701, 2.455, 19.809], [4.967, 9.57, 15.902], [0.294, 9.009, 16.732], [3.371, 8.022, 24.195], [5.121, 1.626, 24.619], [6.891, 9.724, 18.784], [4.356, 9.911, 13.245], [10.37, 1.299, 22.807], [1.21, 2.905, 16.87], [6.668, 4.045, 18.348], [5.122, 6.876, 24.62], [7.514, 1.258, 19.69], [6.87, 9.271, 22.611], [10.37, 4.023, 22.613], [6.045, 2.553, 20.448], [6.984, 4.459, 20.321], [0.697, 1.4, 18.202], [6.872, 8.021, 24.195], [1.536, 5.301, 21.035], [2.695, 0.973, 18.724], [5.117, 4.067, 24.568], [8.618, 4.068, 24.57], [7.371, 0.473, 16.281], [6.871, 1.299, 22.808], [3.45, 6.542, 18.425], [8.623, 6.875, 24.62], [5.121, 0.186, 23.095], [8.534, 0.048, 20.904], [4.874, 0.168, 20.908], [3.371, 4.022, 22.61], [3.341, 6.074, 20.389], [9.24, 6.699, 18.323], [1.62, 0.186, 23.092], [9.24, 7.912, 20.002], [5.121, 5.436, 23.095], [5.12, 9.316, 24.568], [8.62, 0.187, 23.095], [6.871, 4.021, 22.612], [5.148, 1.451, 18.257], [3.933, 0.399, 17.084], [1.619, 9.316, 24.566], [0.292, 9.933, 18.644], [10.38, 5.043, 18.741], [3.371, 9.27, 22.61], [10.371, 2.772, 24.196], [3.41, 9.397, 20.344], [1.62, 5.436, 23.095], [1.62, 6.876, 24.62], [5.114, 5.211, 20.96], [6.729, 3.44, 13.019], [9.234, 9.938, 12.842], [6.795, 4.766, 16.469], [0.623, 7.178, 17.416], [8.51, 5.142, 11.576], [8.416, 5.876, 16.705], [5.722, 7.392, 17.146], [2.48, 3.442, 14.269], [3.805, 9.073, 18.253], [9.872, 1.24, 11.758], [5.879, 1.577, 13.284], [2.178, 8.452, 13.681], [7.527, 8.63, 14.705], [0.947, 8.263, 12.172], [10.152, 2.14, 13.476], [9.191, 7.365, 13.001], [1.711, 10.465, 21.025], [5.298, 3.831, 14.681], [4.034, 2.308, 19.936], [1.899, 5.009, 17.525], [1.344, 1.739, 14.928], [10.017, 0.936, 16.166], [6.933, 8.296, 20.342], [3.638, 4.471, 16.444]]}, "structure_after_r2SCAN": {"cell_angstrom": [10.5, 10.5, 30.0], "elements": "O O Si O O O O O O O Si O O O Si Si O O Si Si O O Si Si O O Si O Si Si O Si Si Si Si Si O Si Si O Si O Si O O O O O Si O O O O O O Si O O O O O O O Si O O Si O O O O O Hf O O Hf O O O O O Hf Hf Hf O Hf O O O O Hf O O O Hf O O Hf Hf O O O O O O O Hf O O O Hf Hf Hf O O O O O O O O Hf O O O Hf Hf Hf O Hf O Hf O O Hf O O O O Hf Hf Hf O O Ce O Ce O O O O O O Ce O O O Ce O O O O Ce Ce Ce O Ce O", "tags": "010111010010110100001001011111000111000000000101000011110111110111111000211212212211112222212211112211211212211121122121221121121222211211221221111111111111111111111111", "positions_angstrom": [[8.918, 8.432, 8.559], [8.627, 2.0, 17.703], [9.775, 1.052, 7.325], [8.034, 10.205, 10.146], [1.492, 0.4, 11.883], [5.833, 0.205, 11.229], [4.837, 8.443, 8.157], [9.074, 8.848, 16.851], [6.283, 1.078, 8.772], [0.777, 1.049, 6.738], [8.084, 6.561, 12.45], [5.702, 6.305, 5.728], [3.726, 1.618, 11.543], [4.829, 6.747, 10.17], [7.134, 6.383, 6.6], [8.576, 1.907, 16.064], [3.78, 4.45, 5.473], [2.109, 9.531, 5.613], [1.842, 8.138, 6.454], [5.511, 2.351, 8.127], [7.292, 6.903, 18.796], [2.535, 3.349, 7.427], [4.111, 5.93, 6.124], [9.517, 4.863, 10.217], [6.579, 3.515, 7.904], [3.044, 8.226, 15.872], [2.612, 0.76, 10.761], [1.728, 6.265, 11.65], [4.064, 8.08, 17.141], [9.375, 9.749, 9.445], [4.159, 5.885, 7.748], [8.142, 3.76, 7.626], [2.794, 3.078, 8.996], [3.892, 3.878, 14.934], [1.313, 5.182, 10.57], [8.937, 9.043, 13.687], [8.94, 2.442, 7.026], [2.239, 0.499, 6.311], [9.228, 8.556, 6.968], [8.087, 7.658, 6.199], [5.133, 6.892, 8.591], [8.111, 5.044, 6.601], [3.501, 2.99, 6.162], [4.367, 2.756, 9.196], [4.866, 2.257, 6.652], [0.203, 3.934, 10.928], [2.849, 6.98, 5.805], [5.773, 4.899, 11.862], [3.508, 9.333, 8.486], [3.264, 0.193, 7.592], [6.653, 6.576, 8.143], [2.259, 8.384, 8.023], [7.664, 5.727, 13.751], [0.051, 9.369, 10.413], [3.845, 2.366, 15.574], [4.93, 0.905, 12.377], [0.204, 7.961, 6.511], [2.486, 4.458, 9.771], [7.715, 2.112, 11.01], [4.712, 7.172, 12.937], [6.906, 7.286, 11.635], [8.045, 3.212, 15.244], [8.663, 4.085, 9.137], [6.931, 0.878, 10.291], [3.198, 9.882, 10.013], [0.122, 5.914, 9.629], [5.466, 6.478, 11.678], [1.989, 1.818, 9.658], [3.223, 4.56, 18.956], [9.102, 10.183, 6.716], [2.8, 1.732, 5.38], [9.939, 0.973, 8.945], [10.427, 8.401, 23.814], [10.389, 9.052, 14.446], [8.721, 5.729, 20.644], [6.926, 3.153, 23.816], [4.758, 8.19, 20.244], [1.679, 4.446, 24.188], [3.426, 1.678, 22.426], [1.996, 8.288, 20.06], [10.425, 9.652, 22.23], [3.426, 3.152, 23.814], [7.104, 9.42, 16.333], [0.378, 9.434, 20.13], [1.986, 10.893, 16.055], [10.257, 4.357, 20.156], [8.677, 2.007, 24.24], [3.426, 6.929, 22.428], [6.928, 6.928, 22.428], [8.675, 9.696, 24.188], [8.677, 5.816, 22.715], [8.472, 3.321, 19.925], [10.427, 6.93, 22.424], [1.675, 2.005, 24.238], [4.269, 8.616, 14.252], [0.746, 2.856, 19.328], [5.167, 10.009, 15.674], [0.553, 9.229, 16.369], [3.427, 8.402, 23.815], [5.176, 2.006, 24.24], [6.95, 9.98, 18.341], [4.238, 10.265, 13.232], [10.426, 1.679, 22.427], [1.343, 3.286, 16.494], [6.601, 4.407, 18.016], [5.177, 7.256, 24.24], [7.341, 1.65, 19.222], [6.926, 9.651, 22.231], [10.426, 4.403, 22.234], [5.985, 3.001, 20.175], [6.997, 4.854, 19.948], [0.859, 1.712, 17.767], [6.928, 8.401, 23.815], [1.586, 5.657, 20.627], [2.847, 1.456, 18.352], [5.172, 4.446, 24.188], [8.673, 4.448, 24.19], [7.654, 0.647, 15.664], [6.927, 1.679, 22.428], [3.477, 6.913, 18.104], [8.679, 7.255, 24.24], [5.176, 0.565, 22.715], [8.392, 0.396, 20.47], [4.997, 0.543, 20.559], [3.426, 4.402, 22.23], [3.398, 6.468, 20.065], [9.268, 7.062, 17.982], [1.675, 0.566, 22.713], [9.333, 8.291, 19.656], [5.176, 5.816, 22.716], [5.176, 9.696, 24.188], [8.675, 0.567, 22.715], [6.926, 4.401, 22.232], [5.474, 1.69, 18.051], [4.179, 0.849, 16.848], [1.674, 9.696, 24.186], [0.472, 10.235, 18.231], [10.352, 5.374, 18.406], [3.427, 9.65, 22.231], [10.427, 3.152, 23.816], [3.534, 9.757, 20.053], [1.676, 5.816, 22.716], [1.675, 7.256, 24.24], [5.181, 5.632, 20.602], [7.021, 3.632, 13.147], [8.992, 10.349, 12.742], [6.647, 5.425, 16.267], [0.73, 7.42, 17.119], [8.639, 5.391, 11.435], [8.474, 6.196, 16.371], [5.553, 7.662, 16.513], [2.69, 3.704, 13.844], [3.934, 9.489, 17.992], [9.895, 1.392, 11.562], [5.771, 1.955, 13.22], [2.4, 8.529, 13.46], [7.584, 8.687, 14.452], [1.069, 8.321, 12.119], [10.283, 2.395, 13.215], [9.251, 7.695, 12.675], [1.791, 10.864, 20.626], [5.422, 4.284, 14.577], [3.982, 2.734, 19.811], [1.843, 5.296, 17.312], [1.52, 2.036, 14.559], [10.164, 1.406, 15.871], [7.066, 8.726, 20.054], [3.531, 5.06, 16.002]]}, "run_times": ["melt and quench of 2 cells with the learned potential PET-MAD, 64 runs (168 atoms): 2,114 to 5,692 s each on 4 vCPUs (AMD EPYC, Intel Xeon).", "r²SCAN relaxation, 128 runs (168 atoms): 595 to 18,327 s each on 16 vCPUs (AMD EPYC, Intel Xeon).", "HSE06 single point, 4 runs (168 atoms): 548 to 1,435 s each on 16 vCPUs (AMD EPYC, Intel Xeon)."]}